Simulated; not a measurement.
{"formula": "La5YIn6", "space_group": "Immm", "property": "electric field gradients and quadrupole couplings", "method": {"name": "r²SCAN", "program": "dft", "known_error": "In our tests on 74 crystals, 83 quadrupole couplings of various elements lay typically 10% from the measured ones, and within 25% four times in five, though small ones can be far off."}, "notes": ["The gradients are for atoms at rest. Vzz is the tensor's principal value of largest size. A coupling is the size of eQVzz/h, for the isotope's tabulated quadrupole moment Q (Stone, IAEA, INDC(NDS)-0833, 2021). A site's number counts its element's sites in the structure's order.", "Spin–orbit coupling is left out, which can move the gradients at and beside In. In our tests it moved some heavy elements' by next to nothing, and Bi's in Bi₂Se₃ by over half.", "At La1, La2, La3 and Y, a coarser mesh of k-points may change the gradient by up to a quarter, or by 0.04 × 10²¹ V/m² where it is small."], "caution": "Some of these results are doubtful; see the notes after them.", "structure": {"cell": {"a": 5.568, "b": 7.786, "c": 16.694}, "sites": [["La", "2a", 0, 0, 0], ["La", "4i", 0, 0, 0.3237], ["La", "4j", 0.5, 0, 0.1625], ["Y", "2d", 0.5, 0, 0.5], ["In", "4h", 0, 0.2262, 0.5], ["In", "8l", 0, 0.2625, 0.1608]], "relaxed_in": "r²SCAN", "starting_structure": "a calculated one from the Alexandria database"}, "values": {"sites": {"La1": {"Vzz_1e21_V_per_m2": -4.32, "asymmetry": 1.0, "isotope": "139La", "quadrupole_coupling_size_MHz": 21.5, "highest_NQR_line_MHz": 4.12}, "La2": {"Vzz_1e21_V_per_m2": 1.98, "asymmetry": 0.67, "isotope": "139La", "quadrupole_coupling_size_MHz": 9.88, "highest_NQR_line_MHz": 2.01}, "La3": {"Vzz_1e21_V_per_m2": 0.78, "asymmetry": 0.96, "isotope": "139La", "quadrupole_coupling_size_MHz": 3.86, "highest_NQR_line_MHz": 0.745}, "Y": {"Vzz_1e21_V_per_m2": -1.33, "asymmetry": 0.05}, "In1": {"Vzz_1e21_V_per_m2": -1.1, "asymmetry": 0.8, "Vzz_axis": "along b (towards a neighbouring In)", "isotope": "115In", "quadrupole_coupling_size_MHz": 20.6, "highest_NQR_line_MHz": 3.25}, "In2": {"Vzz_1e21_V_per_m2": -1.02, "asymmetry": 0.91, "Vzz_axis": "along its bonds to La and Y", "isotope": "115In", "quadrupole_coupling_size_MHz": 19.0, "highest_NQR_line_MHz": 2.95}}}, "ground_state": {"method": "r²SCAN", "program": "dft", "energy_above_hull_meV_per_atom": 22, "magnetic_order": "none"}, "notes_on_the_results": {"notes": ["At In1, a coarser mesh of k-points changes the gradient by 11%.", "At In2, a coarser mesh of k-points changes the gradient by 7%.", "By Löwdin's projections, In1's p orbital along the axis of Vzz holds 0.74 electrons, and the two across it 0.73 each on average; In2's p orbital along the axis of Vzz holds 0.75 electrons, and the two across it 0.72 each on average. These counts move charge from anions to cations, so they compare only between sites with like neighbours, and to about 0.03 electron. In our tests an imbalance of under 0.2 electron followed the gradient poorly.", "Where the asymmetry is near 1, Vzz's sign and axis say little."]}, "run_times": {"this_property": ["r²SCAN single point with electric field gradients, 2 runs (12 atoms): 16 s (243 k-points) and 24 s (540 k-points) on 16 vCPUs (AMD EPYC).", "r²SCAN single point (12 atoms, 243 k-points): 14 s on 16 vCPUs (AMD EPYC).", "Together these used 14 vCPU-minutes."]}}